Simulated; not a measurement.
{"formula": "CuBe2GaSe4", "space_group": "I-42m", "property": "relaxed structure and formation energy", "method": {"name": "r²SCAN", "program": "dft", "known_error": "On compounds other than oxides and halides in our tests, it missed measured formation enthalpies by 0.06 eV per atom and volumes by 1.6% on average. Its competing phases and elements may have used any of our builds. Put on one zero, their energies agreed within 0.13 meV per atom in nine of ten, but about one magnetic run in fifty ended in another state."}, "notes": ["A learned potential took the relaxation's first steps, and DFT finished it. No distortion of lower symmetry was looked for, except any that an order of spins or orbitals brings, so the crystal may be unstable against one.", "The hull is built from a list of measured and predicted phases of these elements, in the same method. Most of those were relaxed by a learned potential and then loosely by DFT, which in a few left the potential's cell as it was.", "In our tests the cohesive energies of 22 transition metals missed by 0.4 eV per atom on average, and a compound carries its elements' errors in proportion.", "The formation energy is relative to fcc Cu, hcp Be, α-Ga and trigonal Se.", "Our list of phases has no other structure of this formula, so none was compared.", "r²SCAN puts Cu's and Ag's filled d levels too high, so such a compound's gap is typically 0.6 to 1.1 eV too narrow, and can close."], "values": {"formation_energy_eV_per_atom": -0.73, "energy_above_hull_meV_per_atom": 26, "cohesive_energy_eV_per_atom": 3.79, "band_gap_eV": 2.0, "gap_is_direct": false, "least_direct_gap_eV": 2.08, "density_g_per_cm3": 5.0, "volume_Å3_per_atom": 19.41, "magnetic_order": "none", "dimensions_of_bonding": 3, "is_polar": false, "nearest_neighbours_Å": {"Be–Se": 2.26, "Cu–Se": 2.38, "Ga–Se": 2.41}, "neighbours": {"Cu": "4 Se at 2.38 Å [CuSe₄ tetrahedron, angles 104 to 112°]", "Be": "4 Se at 2.26 Å [BeSe₄ tetrahedron, angles 107 to 114°]", "Ga": "4 Se at 2.41 Å [GaSe₄ tetrahedron, angles 105 to 112°]", "Se": "2 Be at 2.26 Å, 1 Cu at 2.38 Å and 1 Ga at 2.41 Å"}, "shortest_distances_of_other_pairs_Å": {"Cu–Ga": 3.8, "Be–Be": 3.8, "Cu–Be": 3.8, "Be–Ga": 3.8}, "lowest_mixture_of_other_formulas": [{"formula": "BeSe", "space_group": "F-43m", "share_of_atoms": 0.5, "formation_energy_eV_per_atom": -0.939, "structure_is_from": "the Materials Project"}, {"formula": "CuGaSe2", "space_group": "I-42d", "share_of_atoms": 0.5, "formation_energy_eV_per_atom": -0.575, "structure_is_from": "the Materials Project"}], "energy_above_that_mixture_meV_per_atom": 26}, "structure": {"cell": {"a": 5.37, "c": 10.769}, "sites": [["Cu", "2a", 0, 0, 0], ["Be", "4d", 0, 0.5, 0.25], ["Ga", "2b", 0, 0, 0.5], ["Se", "8i", 0.248, 0.248, 0.1355]], "relaxed_in": "r²SCAN", "before_relaxation": {"source": "a calculated one, made by putting other elements into a structure from the Materials Project or the Crystallography Open Database and relaxing it with the learned potential PET-OMat", "space_group": "I-42m", "cell": {"a": 5.432, "c": 10.789}, "sites": [["Cu", "2a", 0, 0, 0], ["Be", "4d", 0, 0.5, 0.25], ["Ga", "2b", 0, 0, 0.5], ["Se", "8i", 0.247, 0.247, 0.1367]]}}, "notes_on_the_results": {"notes": ["Through its 4 Se, Cu shares corners with 8 Be and 4 Ga. Through its 4 Se, Be shares corners with 4 Cu, 4 Be (Be–Se–Be 114°) and 4 Ga. Through its 4 Se, Ga shares corners with 4 Cu and 8 Be.", "No moments survive from a start with parallel spins.", "The band gap is indirect, from Γ to the zone-boundary point k = (0, 0, 1). The least direct gap lies at Γ. Here k is in the reciprocal axes of the conventional cell."]}, "run_times": {"relaxation_and_ground_state": ["The learned potential PET-MAD, first guess at the structure, which DFT may not use (8 atoms): 11 s on 4 vCPUs (AMD EPYC).", "r²SCAN single point, 2 runs (8 atoms): 7 s (75 k-points, spin-polarised) and 10 s (245 k-points) on 4 vCPUs (AMD EPYC).", "r²SCAN relaxation (8 atoms, 75 k-points, 4 steps): 14 s on 4 vCPUs (AMD EPYC).", "r²SCAN single point with band energies, 2 runs (8 atoms, 75 k-points): 6 s (bands at 6 k-points) and 11 s (bands at 61 k-points) on 4 vCPUs (AMD EPYC).", "Together these used 3.9 vCPU-minutes."]}}